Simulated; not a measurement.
{"material": "amorphous Ge₂₁S₇₉", "family": "selector and phase-change alloys", "design": {"base": "S", "second": "Ge", "second_percent": 21, "third": null, "third_percent": 0, "fourth": null, "fourth_percent": 0}, "nominal_atomic_percent": {"Ge": 21.0, "S": 79.0}, "method": "One cell of this glass, which learned potentials quenched from the melt and DFT then relaxed. One cell's values scatter about the glass's. The melts were cooled under a load, which was chosen to bring six trial glasses near their measured densities. So fast a quench leaves more disorder than a real glass has, and the composition may really crystallise or unmix. VASP then calculated the cells in r²SCAN+rVV10 at one k-point, without spin. A learned potential proposes how the ions follow a strain or a field, and directions in which it slides are pinned. That can leave one cell's modulus a fifth too high. The moduli are Voigt's averages, an upper bound. Neighbours are counted within 0.4 Å of the sum of their covalent radii but not across four-membered rings, and their means are over the atoms. The mean bond length averages each kind of bond's median. The formation energy is from the elements' crystals and molecules, with no correction. The electrons' responses are plain r²SCAN's. The spectrum is of independent electrons on a finer mesh, with the empty bands raised by HSE06's shift. Tauc's line is fitted where α is 100,000 to 400,000 per cm. The index is at 1550 nm, from that spectrum alone. The index leaves out the defects' absorption, below the Tauc gap or under 0.25 eV in r²SCAN. A nearly gapless cell's index can be a fifth from the others'.", "check_against_measurements": {"summary": "Against measurements on chalcogenide films and glasses, this method's mean error, and its root-mean-square error in a change, were: density 3% low and 4% (32 cases, and 1 with no value); Young's modulus 14% low and 20% (32 cases); index 7% high and 11% (18 cases); dielectric constant κ 4% high and 24% (8 cases, and 2 with no value); Tauc gap 22% low and 29% (27 cases). Over amorphous materials of all sorts, they were 1% high and 2% for 50 bond lengths, and 1% high and 13% for 53 coordination numbers. Between like materials the Tauc gap did no better than predicting no change. There were too few cases to judge dielectric constant κ. No formation energy or thermal conductivity was compared.", "properties": {"density": {"bar": "met", "least_change_taken_as_resolved": "10%"}, "Young's modulus": {"bar": "missed, with an error in a change of 20%, against a bar of 13% and 44% for predicting no change", "least_change_taken_as_resolved": "22%"}, "refractive index": {"bar": "missed, with an error in a change of 11%, against a bar of 3.5% and 22% for predicting no change", "least_change_taken_as_resolved": "13%"}, "mean bond length": {"bar": "missed, with an error in a change of 2.7% among films, against a bar of 2% and 22% for predicting no change", "least_change_taken_as_resolved": "4%"}, "mean coordination number": {"bar": "missed, with an error in a change of 13% (15% among films), against a bar of 10% and 69% for predicting no change", "least_change_taken_as_resolved": "17%"}}, "failed": {"Tauc gap, between like materials": "an error in a change of 29%, against a bar of 9% and 24% for predicting no change"}}, "atoms_in_the_cell": {"Ge": 21, "S": 79}, "density_g_per_cm3": 2.391, "mean_coordination": 2.42, "mean_bond_length_angstrom": 2.182, "formation_energy_ev_per_atom": -0.158, "static_dielectric_constant": 5.107, "refractive_index": 2.025, "electronic_dielectric_constant": 4.155, "hse06_gap_between_levels_at_gamma_ev": 2.712, "failures": ["It gave no elastic constants. They came out unstable, which this method's noise can cause."], "structure_from_the_learned_potential": {"cubic_cell_side_angstrom": 14.103, "positions_angstrom": {"Ge": [[0.47, 7.969, 5.262], [0.981, 0.382, 2.143], [1.811, 11.018, 9.698], [11.538, 6.118, 12.807], [12.526, 2.383, 8.416], [6.99, 3.052, 4.315], [0.586, 7.167, 13.951], [3.818, 11.443, 12.607], [11.567, 13.558, 6.785], [11.68, 4.84, 9.59], [9.041, 0.0, 4.49], [9.861, 0.539, 12.811], [4.903, 13.044, 1.598], [4.119, 5.163, 9.025], [11.569, 7.144, 6.873], [12.432, 13.379, 3.546], [3.25, 8.229, 7.638], [8.868, 5.687, 5.503], [4.793, 12.621, 9.513], [10.043, 3.294, 13.683], [2.946, 5.942, 12.071]], "S": [[4.142, 4.987, 4.449], [13.212, 3.372, 10.304], [3.958, 3.48, 7.572], [2.8, 12.615, 8.526], [2.183, 5.572, 10.01], [10.252, 5.753, 11.017], [3.233, 1.214, 13.931], [10.02, 10.633, 10.38], [12.294, 0.205, 8.751], [8.391, 4.757, 0.133], [1.497, 9.671, 4.222], [4.978, 3.435, 3.378], [0.071, 6.351, 3.752], [9.48, 6.106, 1.217], [10.407, 1.126, 5.832], [13.229, 12.78, 5.545], [10.225, 7.493, 14.015], [7.953, 13.516, 12.55], [2.556, 2.231, 8.488], [6.986, 1.064, 9.88], [13.273, 1.29, 3.104], [10.3, 12.886, 3.106], [4.812, 13.196, 11.663], [1.337, 1.608, 6.988], [12.686, 8.877, 6.041], [5.789, 10.607, 9.171], [13.791, 11.283, 9.1], [7.331, 10.751, 0.68], [2.476, 7.886, 13.042], [13.412, 7.04, 12.118], [12.014, 4.274, 13.938], [4.038, 13.698, 3.597], [9.777, 10.508, 12.369], [11.289, 11.712, 13.257], [5.151, 0.85, 0.414], [10.165, 1.391, 0.737], [1.675, 4.373, 13.064], [10.316, 11.719, 7.094], [5.797, 0.214, 8.443], [5.827, 7.754, 1.203], [9.677, 2.436, 11.661], [2.414, 8.887, 9.597], [12.832, 7.304, 2.529], [7.695, 1.26, 3.196], [13.152, 9.934, 10.576], [2.205, 2.079, 1.384], [7.397, 8.989, 1.733], [4.031, 9.837, 6.303], [11.509, 13.316, 12.042], [2.195, 10.653, 5.879], [13.48, 11.92, 2.178], [11.447, 9.183, 9.869], [1.186, 5.213, 0.764], [12.859, 6.42, 8.519], [13.871, 2.906, 6.686], [9.55, 7.9, 7.576], [7.563, 4.753, 7.104], [1.81, 6.839, 6.629], [5.091, 6.788, 4.25], [8.488, 7.873, 5.809], [6.528, 10.225, 11.032], [3.469, 11.591, 0.711], [4.378, 7.89, 2.642], [0.003, 13.128, 0.638], [2.108, 13.068, 3.543], [10.601, 3.488, 8.198], [7.427, 2.808, 6.503], [1.698, 11.41, 11.905], [5.04, 6.969, 8.087], [5.184, 5.897, 12.027], [8.493, 12.591, 7.414], [7.61, 12.738, 5.576], [4.991, 9.54, 12.163], [13.93, 8.604, 1.369], [8.193, 13.596, 10.511], [11.088, 5.573, 5.363], [5.471, 4.394, 10.651], [7.001, 12.3, 1.976], [8.227, 4.773, 3.62]]}}, "structure_relaxed_by_dft": {"cubic_cell_side_angstrom": 14.126, "positions_angstrom": {"Ge": [[0.49, 7.996, 5.237], [0.945, 0.299, 2.123], [1.813, 11.012, 9.704], [11.576, 6.159, 12.857], [12.495, 2.376, 8.463], [7.007, 3.069, 4.384], [0.647, 7.158, 13.929], [3.897, 11.408, 12.588], [11.533, 13.56, 6.83], [11.704, 4.871, 9.632], [8.962, 14.061, 4.535], [9.845, 0.584, 12.889], [4.912, 13.073, 1.577], [4.089, 5.144, 8.96], [11.635, 7.19, 6.927], [12.396, 13.412, 3.555], [3.236, 8.232, 7.642], [8.955, 5.661, 5.581], [4.812, 12.635, 9.494], [10.018, 3.351, 13.746], [2.967, 5.868, 12.043]], "S": [[4.398, 5.214, 4.604], [13.21, 3.366, 10.348], [3.867, 3.51, 7.442], [2.788, 12.645, 8.558], [2.157, 5.526, 9.983], [10.276, 5.779, 11.073], [3.152, 1.058, 13.875], [10.05, 10.669, 10.439], [12.232, 0.201, 8.812], [8.386, 4.825, 0.162], [1.497, 9.713, 4.21], [5.01, 3.594, 3.473], [0.053, 6.41, 3.695], [9.496, 6.174, 1.229], [10.289, 1.071, 5.915], [13.225, 12.866, 5.568], [10.223, 7.544, 14.015], [7.943, 13.57, 12.581], [2.554, 2.197, 8.399], [6.99, 1.05, 9.914], [13.251, 1.275, 3.048], [10.263, 12.923, 3.105], [4.869, 13.187, 11.655], [1.268, 1.561, 6.975], [12.771, 8.92, 6.083], [5.776, 10.623, 9.11], [13.797, 11.35, 9.212], [7.341, 10.885, 0.573], [2.554, 7.844, 12.997], [13.472, 7.022, 12.109], [12.01, 4.312, 14.009], [4.008, 13.794, 3.534], [9.734, 10.548, 12.404], [11.205, 11.77, 13.377], [5.092, 0.833, 0.335], [10.11, 1.455, 0.802], [1.677, 4.331, 13.073], [10.369, 11.676, 7.175], [5.859, 0.203, 8.436], [5.715, 7.928, 1.122], [9.67, 2.477, 11.718], [2.335, 8.858, 9.585], [12.898, 7.444, 2.471], [7.532, 1.181, 3.303], [13.177, 9.948, 10.642], [2.114, 1.994, 1.254], [7.424, 9.031, 1.439], [3.996, 9.87, 6.331], [11.512, 13.365, 12.18], [2.152, 10.677, 5.907], [13.452, 11.883, 2.261], [11.466, 9.203, 9.935], [1.218, 5.207, 0.746], [12.909, 6.466, 8.6], [13.81, 2.858, 6.703], [9.608, 7.942, 7.613], [7.623, 4.77, 7.184], [1.847, 6.828, 6.565], [5.423, 6.942, 4.26], [8.533, 7.853, 5.851], [6.588, 10.294, 10.958], [3.564, 11.543, 0.692], [4.538, 8.091, 2.792], [14.117, 13.0, 0.668], [2.105, 13.065, 3.537], [10.594, 3.529, 8.238], [7.387, 2.832, 6.582], [1.762, 11.357, 11.933], [5.032, 6.975, 8.095], [5.209, 5.785, 11.957], [8.517, 12.518, 7.448], [7.657, 12.548, 5.594], [5.077, 9.534, 12.085], [14.077, 8.662, 1.302], [8.26, 13.643, 10.56], [11.19, 5.6, 5.427], [5.452, 4.31, 10.545], [7.003, 12.316, 2.01], [8.399, 4.673, 3.689]]}}, "run_times": ["melt and quench on a learned NEP in LAMMPS, and an anneal on PET-MAD-S 1.6, 6 runs (100 atoms): 1,115 to 1,192 s each on 4 vCPUs (AMD EPYC).", "r²SCAN+rVV10 relaxation in VASP, 6 runs (100 atoms): 334 to 963 s each on 16 vCPUs (AMD EPYC, Intel Xeon).", "r²SCAN response to a field in VASP, 4 runs (100 atoms): 1,026 to 2,479 s each on 16 vCPUs (AMD EPYC, Intel Xeon).", "r²SCAN+rVV10 force constants in VASP, 4 runs (100 atoms): 378 to 603 s each on 16 vCPUs (AMD EPYC, Intel Xeon).", "r²SCAN+rVV10 elastic constants in VASP, with no result: 772 s on 16 vCPUs (Intel Xeon).", "HSE06 levels in VASP, 4 runs (100 atoms): 124 to 164 s each on 16 vCPUs (AMD EPYC, Intel Xeon).", "r²SCAN optical spectrum in VASP, 4 runs (100 atoms): 409 to 645 s each on 16 vCPUs (AMD EPYC, Intel Xeon).", "r²SCAN+rVV10 elastic constants in VASP, 5 runs (100 atoms): 797 to 1,069 s each on 16 vCPUs (AMD EPYC, Intel Xeon)."]}